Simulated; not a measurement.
{"formula": "Fe5Al4Si", "space_group": "P4/mmm", "property": "relaxed structure and formation energy", "method": {"name": "r²SCAN", "program": "dft", "known_error": "On magnetic metals in our tests, it missed measured formation enthalpies by 0.08 eV per atom and volumes by 2% on average. Its competing phases and elements may have used any of our builds. Put on one zero, their energies agreed within 0.13 meV per atom in nine of ten, but about one magnetic run in fifty ended in another state."}, "notes": ["The hull is built from a list of measured and predicted phases of these elements, in the same method. Most of those were relaxed by a learned potential and then loosely by DFT, which in a few left the potential's cell as it was.", "In our tests the cohesive energies of 22 transition metals missed by 0.4 eV per atom on average, and a compound carries its elements' errors in proportion.", "The states at the Fermi level are averaged over about 0.1 eV.", "A label such as Fe1 counts that element's sites, in the structure's order.", "The formation energy is relative to ferromagnetic bcc Fe, fcc Al and diamond Si.", "Our list of phases has no other structure of this formula, so none was compared.", "r²SCAN puts the magnetic metals Cr, Fe and Co too low in energy beside many of their compounds, so one that has been made can seem unstable, most of all where that element is among its competing phases. In our tests, the formation energies of CoSb, Co₂P, Zr₂Co, HfCo₂, FeGe, FeSi and Cr₃Si lay about 0.1 to 0.2 eV per atom above measured ones, but those of Pt's alloys with Cr or Fe (CrPt₃, FePt, FePt₃ and Fe₃Pt) lay about as far below.", "r²SCAN can give a metal moments that are too large, or that the real one lacks, and can choose the wrong order."], "values": {"formation_energy_eV_per_atom": -0.23, "energy_above_hull_meV_per_atom": 28, "cohesive_energy_eV_per_atom": 4.47, "band_gap_eV": 0.0, "states_at_fermi_level_per_eV_per_atom": 0.39, "unenhanced_sommerfeld_coefficient_mJ_per_K2_per_mol_of_atoms": 0.92, "density_g_per_cm3": 5.71, "volume_Å3_per_atom": 12.07, "magnetic_order": "ferrimagnetic", "net_moment_μB_per_formula_unit": 2.72, "dimensions_of_bonding": 3, "is_polar": false, "nearest_neighbours_Å": {"Fe–Si": 2.34, "Fe–Al": 2.43}, "neighbours": {"Fe1": "8 Al at 2.62 Å and 4 Fe at 2.73 Å [cuboctahedron]", "Fe2": "8 Al (4 at 2.61 and 4 at 2.62 Å) and 4 Fe at 2.73 Å [cuboctahedron]", "Fe3": "4 Si at 2.34 Å, 4 Al at 2.43 Å and 5 Fe (1 at 2.67 and 4 at 2.73 Å)", "Al1": "8 Fe at 2.62 Å and 4 Al at 2.73 Å [cuboctahedron]", "Al2": "8 Fe (4 at 2.43 and 4 at 2.61 Å), 4 Al at 2.73 Å and 1 Si at 2.81 Å", "Si": "8 Fe at 2.34 Å, 4 Si at 2.73 Å and 2 Al at 2.81 Å"}, "lowest_mixture_of_other_formulas": [{"formula": "Fe3Al4", "space_group": "C2/m", "share_of_atoms": 0.532, "formation_energy_eV_per_atom": -0.251, "structure_is_by_analogy": true}, {"formula": "Fe6AlSi5", "space_group": "Immm", "share_of_atoms": 0.24, "formation_energy_eV_per_atom": -0.302, "structure_is_by_analogy": true}, {"formula": "Fe2Al", "space_group": "P-3m1", "share_of_atoms": 0.228, "formation_energy_eV_per_atom": -0.227, "structure_is_from": "Alexandria"}], "energy_above_that_mixture_meV_per_atom": 28}, "structure": {"cell": {"a": 2.726, "c": 16.249}, "sites": [["Fe", "1a", 0, 0, 0], ["Fe", "2g", 0, 0, 0.219], ["Fe", "2g", 0, 0, 0.4179], ["Al", "2h", 0.5, 0.5, 0.1094], ["Al", "2h", 0.5, 0.5, 0.327], ["Si", "1d", 0.5, 0.5, 0.5]], "relaxed_in": "r²SCAN", "before_relaxation": {"source": "a calculated one from the Alexandria database", "space_group": "P4/mmm", "cell": {"a": 2.842, "c": 14.298}, "sites": [["Fe", "1a", 0, 0, 0], ["Fe", "2g", 0, 0, 0.2033], ["Fe", "2g", 0, 0, 0.4088], ["Al", "2h", 0.5, 0.5, 0.1018], ["Al", "2h", 0.5, 0.5, 0.3047], ["Si", "1d", 0.5, 0.5, 0.5]]}}, "notes_on_the_results": {"notes": ["A learned potential took the first steps in at least one of the crystal's relaxations, and DFT finished the one that gave this structure. The crystal may be unstable against a distortion of lower symmetry.", "The search for the ground state also went on from the structure and moments of another calculation of this crystal, which had ended lower than its usual starts, and whose times aren't counted here. That calculation began from its own structure, in space group P4/mmm, which may have been a measured one.", "Another kind of magnetic order may lie about as low."]}, "run_times": {"relaxation_and_ground_state": ["The learned potential PET-OMat, first guess at the structure, which DFT may not use (10 atoms): 8 s on 4 vCPUs (Intel Xeon).", "r²SCAN single point, 36 runs: from 7 s (10 atoms, 392 k-points, light settings) to 49 s (10 atoms, 784 k-points, spin-polarised) on 4 vCPUs, summing to 14 min.", "r²SCAN single point, 22 runs (spin-polarised): from 7 s (20 atoms, 196 k-points, light settings) to 25 s (20 atoms, 392 k-points) on 16 vCPUs (AMD EPYC), summing to 4.4 min.", "r²SCAN relaxation, 10 runs (spin-polarised): from 15 s (10 atoms, 784 k-points, 4 steps) to 41 s (20 atoms, 160 k-points, 11 steps) on 16 vCPUs (AMD EPYC), summing to 4.3 min.", "r²SCAN relaxation, 6 runs (10 atoms, spin-polarised): from 28 s (392 k-points, 2 steps) to 59 s (392 k-points, 6 steps) on 4 vCPUs (Intel Xeon), summing to 4.4 min.", "r²SCAN single point, 9 runs (spin-polarised, light settings): from 12 s (20 atoms, 196 k-points) to 3.1 min (20 atoms, 200 k-points) on 16 vCPUs (AMD EPYC), summing to 11 min.", "r²SCAN single point, 7 runs (10 atoms, spin-polarised): from 10 s (64 k-points) to 4.5 min (392 k-points, light settings) on 4 vCPUs (AMD EPYC), summing to 11 min.", "r²SCAN single point with band energies (10 atoms, 676 k-points, bands at 198 k-points, spin-polarised): 6.6 min on 4 vCPUs (Intel Xeon).", "Together these used 7.7 vCPU-hours."]}}